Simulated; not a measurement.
{"material": "Ti2Rh6B", "space_group": "Fm-3m (225)", "method": "Plane-wave PAW DFT in our DFT code, on a perfect, fully ordered crystal, which may really be disordered, or stable only at another pressure or temperature. The main method, r²SCAN, relaxed it at 0 K within its space group, and searched its primitive cell for a lower electronic or magnetic state. Its Fermi surface is in r²SCAN, PBEsol, LAK (the meta-GGA of Lebeda, Aschebrock and Kümmel), HSE06 and r²SCAN with spin–orbit coupling, all from that structure and any moments, with no further search. Spin–orbit coupling is left out unless it's named. The interpolated bands were cut into sheets at a row of energies, for a thermal mean at 295 K, and Chambers's formula was summed over the electrons' semiclassical orbits on them, without magnetic breakdown. Except in any section on phonons, the scattering isn't calculated. Every state is assumed to have either the same mean free path λ or the same relaxation time, whose size then cancels from the weak-field Hall coefficient.", "definitions": "The Hall tensor R is that of E = (R B) × J, and is negative for electrons. Its mean is a third of its trace. The Hall density is 1/|eR|, from that mean, and counts the carriers only for a single round pocket. ρλ is the resistivity times an equal path, and its mean is that of the mean conductivity. The Hall mobility is the size of the mean R over the mean resistivity, so in an anisotropic metal it mixes directions. It's left out where the anisotropy is extreme, or puts it above the mobility for every choice of axes. The ballistic conductance is per area of the named plane. x lies along a, y in the plane of a and b, and z at right angles to both.", "tests": "Our tests, as shares of a Hall tensor's largest component (or of 0.5e-10 m³/C, if that is more), for assumed scattering: in the main method, finer meshes and sheets moved about 4,000 metals' tensors at 0 K by a median 0.3%, about one in 100 by over 10%, and the worst by 56%. Our own sum over the triangles stands in for the orbits where the usual sheets failed, where ρλ differs over tenfold between directions, or where the tensors at 0 and 295 K lie very far apart. In PBEsol, VASP with BoltzTraP2 repeated 131 cells of up to 8 atoms within a median 2.5% for equal paths and 5% for equal times, though a tenth were over about 20% off, and the worst 73%. The finer settings moved the mean transverse magnetoresistance at 100 T nm by a median 0.3% of itself and up to 20%, where it's over 0.001%. HSE06's k-mesh is twice as coarse as the others', and neither it nor the phonons' meshes were tested.", "lab_check": "Our Hall coefficients missed their lab check, which was fixed beforehand for equal paths. In 15 nonmagnetic compounds at room temperature, two of them silicides and none an aluminide, the main method's differed from the measured ones by a median 59%, with one sign wrong, and 5 of 14 elements' signs were wrong too. For equal times the compounds' differed by 57%, with no sign wrong. With the phonons' own scattering they differed by 39%, with no sign wrong, in the 14 that gave a value. Most of the measurements are of films or were read off figures, and three doubtful ones were left out. Other studies of three of our worst misses, which we looked for only afterwards, differ from those used by up to tenfold and lie nearer to ours, so these figures may overstate our errors up to twofold.", "doubts": ["Some of these results are doubtful; see the notes after them."], "with_the_phonons'_scattering": "Its phonons weren't calculated, so its stability is unchecked too.", "Hall_coefficient_at_295_K_for_assumed_scattering_1e-10_m3_C": {"r²SCAN": {"equal_mean_free_paths": 0.159, "equal_relaxation_times": 3.1}, "PBEsol": {"equal_mean_free_paths": 0.191, "equal_relaxation_times": 3.1}, "LAK": {"equal_mean_free_paths": 0.125, "equal_relaxation_times": 3.09}, "HSE06": {"equal_mean_free_paths": -0.087, "equal_relaxation_times": 2.38}, "r²SCAN with spin–orbit coupling": {"equal_mean_free_paths": 0.136, "equal_relaxation_times": 2.99}}, "its_mean_for_equal_paths": {"sign": "The methods disagree on its sign.", "range_across_methods_1e-10_m3_C": 0.278, "as_percent_of_their_mean_size": 200.0, "equal_times_give_the_opposite_sign_in": ["HSE06"]}, "from_that_mean": {"r²SCAN": {"sign": "as of holes", "Hall_density_1e22_per_cm3": 39.2, "Hall_density_per_atom": 5.24, "Hall_mobility_for_each_nm_of_path_cm2_V_s": 0.146}, "PBEsol": {"sign": "as of holes", "Hall_density_1e22_per_cm3": 32.7, "Hall_density_per_atom": 4.37, "Hall_mobility_for_each_nm_of_path_cm2_V_s": 0.176}, "LAK": {"sign": "as of holes", "Hall_density_1e22_per_cm3": 49.7, "Hall_density_per_atom": 6.65, "Hall_mobility_for_each_nm_of_path_cm2_V_s": 0.114}, "r²SCAN with spin–orbit coupling": {"sign": "as of holes", "Hall_density_1e22_per_cm3": 45.8, "Hall_density_per_atom": 6.12, "Hall_mobility_for_each_nm_of_path_cm2_V_s": 0.124}}, "by_band_in_r²SCAN_for_equal_paths": {"about": "The bands near the Fermi level, upwards in energy, but for those with next to no part. Two that a screw axis sticks together on a face of the zone count as one.", "bands": [{"percent_of_the_conductivity": 0.6, "part_of_the_mean_Hall_coefficient_1e-10_m3_C": 0.119}, {"percent_of_the_conductivity": 0.6, "part_of_the_mean_Hall_coefficient_1e-10_m3_C": 0.121}, {"percent_of_the_conductivity": 2.4, "part_of_the_mean_Hall_coefficient_1e-10_m3_C": 0.244}, {"percent_of_the_conductivity": 2.5, "part_of_the_mean_Hall_coefficient_1e-10_m3_C": 0.249}, {"percent_of_the_conductivity": 4.2, "part_of_the_mean_Hall_coefficient_1e-10_m3_C": 0.323}, {"percent_of_the_conductivity": 9.5, "part_of_the_mean_Hall_coefficient_1e-10_m3_C": 0.489}, {"percent_of_the_conductivity": 15.9, "part_of_the_mean_Hall_coefficient_1e-10_m3_C": 0.647}, {"percent_of_the_conductivity": 34.5, "part_of_the_mean_Hall_coefficient_1e-10_m3_C": 0.113}, {"percent_of_the_conductivity": 29.8, "part_of_the_mean_Hall_coefficient_1e-10_m3_C": -2.15}]}, "magnetoresistance": {"about": "The rise of the resistivity in a field, in % and to no finer than 0.001, for equal paths. It depends only on the field times the path. A mean is over fields and currents along x, y and z. These values have no lab check.", "transverse_mean": {"r²SCAN": {"100 T nm": 0.82, "1000 T nm": 34.0}, "PBEsol": {"100 T nm": 0.8, "1000 T nm": 34.0}, "LAK": {"100 T nm": 0.85, "1000 T nm": 35.0}, "HSE06": {"100 T nm": 1.1, "1000 T nm": 39.0}, "r²SCAN with spin–orbit coupling": {"100 T nm": 0.8, "1000 T nm": 34.0}}, "longitudinal_mean": {"r²SCAN": {"100 T nm": 0.23, "1000 T nm": 5.3}, "PBEsol": {"100 T nm": 0.24, "1000 T nm": 5.7}, "LAK": {"100 T nm": 0.22, "1000 T nm": 5.2}, "HSE06": {"100 T nm": 0.2, "1000 T nm": 4.0}, "r²SCAN with spin–orbit coupling": {"100 T nm": 0.21, "1000 T nm": 5.3}}}, "Fermi_surface": {"r²SCAN": {"rho_lambda_1e-16_ohm_m2": 10.9, "mean_speed_1e5_m_s": 4.7, "ballistic_conductance_1e15_S_m2": {"(001)": 0.68, "(110)": 0.676, "(111)": 0.701}}, "PBEsol": {"rho_lambda_1e-16_ohm_m2": 10.9, "mean_speed_1e5_m_s": 4.55, "ballistic_conductance_1e15_S_m2": {"(001)": 0.681, "(110)": 0.678, "(111)": 0.704}}, "LAK": {"rho_lambda_1e-16_ohm_m2": 11.0, "mean_speed_1e5_m_s": 4.66, "ballistic_conductance_1e15_S_m2": {"(001)": 0.675, "(110)": 0.671, "(111)": 0.696}}, "HSE06": {"rho_lambda_1e-16_ohm_m2": 11.9, "mean_speed_1e5_m_s": 5.61, "ballistic_conductance_1e15_S_m2": {"(001)": 0.63, "(110)": 0.623, "(111)": 0.64}}, "r²SCAN with spin–orbit coupling": {"rho_lambda_1e-16_ohm_m2": 11.0, "mean_speed_1e5_m_s": 4.64, "ballistic_conductance_1e15_S_m2": {"(001)": 0.676, "(110)": 0.672, "(111)": 0.697}}}, "at_0_K": {"Hall_coefficient_1e-10_m3_C": {"r²SCAN": {"equal_mean_free_paths": 0.047, "equal_relaxation_times": 3.06}}, "largest_change_of_a_component_with_finer_meshes_and_sheets_in_r²SCAN": {"equal_mean_free_paths": {"1e-10_m3_C": 0.0, "percent_of_the_largest_component": 0.6}, "equal_relaxation_times": {"1e-10_m3_C": 0.006, "percent_of_the_largest_component": 0.2}}}, "copper_calculated_likewise": {"Hall_coefficient_at_295_K_1e-10_m3_C": {"with_the_phonons'_scattering": {"r²SCAN": -0.399, "PBEsol": -0.389, "RPBE": -0.477}, "equal_mean_free_paths": {"r²SCAN": -0.357, "PBEsol": -0.358, "LAK": -0.35, "HSE06": -0.375}, "equal_relaxation_times": {"r²SCAN": -0.452, "PBEsol": -0.453, "LAK": -0.444, "HSE06": -0.472}}, "transverse_magnetoresistance_at_100_T_nm_percent": {"r²SCAN": 0.027, "PBEsol": 0.027, "LAK": 0.027, "HSE06": 0.028}}, "structure_in_r²SCAN": {"conventional_cell": {"lengths_A": [7.8359, 7.8359, 7.8359], "angles_deg": [90.0, 90.0, 90.0]}, "primitive_vectors_A": [[0.0, 3.9179, 3.9179], [3.9179, 0.0, 3.9179], [3.9179, 3.9179, 0.0]], "fractional_sites": [["Ti", 0.25, 0.25, 0.25], ["Ti", 0.75, 0.75, 0.75], ["Rh", 0.7419, 0.2581, 0.2581], ["Rh", 0.2581, 0.7419, 0.7419], ["Rh", 0.2581, 0.7419, 0.2581], ["Rh", 0.7419, 0.2581, 0.7419], ["Rh", 0.2581, 0.2581, 0.7419], ["Rh", 0.7419, 0.7419, 0.2581], ["B", 0.0, 0.0, 0.0]]}, "notes_on_the_results": {"doubts": ["In HSE06 the program warned of a possible lower state, with a gap or unpaired spins, though true metals can get that warning too. None was searched for.", "In r²SCAN its bands' parts of the mean Hall coefficient for equal paths nearly cancel, so unequal scattering could change even its sign."]}, "run_times": ["r²SCAN relaxation of the crystal, with a search for lower electronic states, in our DFT code (9 atoms): 110 s on 32 vCPUs (Intel Xeon).", "r²SCAN Fermi sheets at 295 K, with their orbits in a magnetic field, in our DFT code (9 atoms): 725 s on 16 vCPUs (Intel Xeon).", "r²SCAN Fermi sheets at 0 K, with their orbits in a magnetic field, in our DFT code, 2 runs (9 atoms): 12 to 31 s each on 16 vCPUs (AMD EPYC, AMD EPYC 9R45).", "PBEsol Fermi sheets at 295 K, with their orbits in a magnetic field, in our DFT code (9 atoms): 152 s on 16 vCPUs (AMD EPYC).", "LAK Fermi sheets at 295 K, with their orbits in a magnetic field, in our DFT code (9 atoms): 149 s on 16 vCPUs (AMD EPYC).", "HSE06 Fermi sheets at 295 K, with their orbits in a magnetic field, in our DFT code (9 atoms): 273 s on 16 vCPUs (AMD EPYC).", "r²SCAN with spin–orbit coupling Fermi sheets at 295 K, with their orbits in a magnetic field, in our DFT code (9 atoms): 92 s on 16 vCPUs (AMD EPYC)."]}